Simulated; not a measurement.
{"formula": "NdCr4Al8", "space_group": "I4/mmm", "property": "surface energy and work function", "of": {"face": "(1 0 1)", "terminations": ["half a plane of Al, with Al at 0.35 Å and Cr2Al2 at 1.03 Å beneath it as cut", "half a plane of Al, with NdCr2Al2 at 1.23 Å beneath it as cut"]}, "method": {"name": "r²SCAN on a slab", "program": "our DFT code", "known_error": "In our r²SCAN tests on four faces of Fe and Ni, work functions were 0.25 to 1.0 eV too low, and Fe's mean surface energy matched measurement; other magnets' are untested."}, "notes": ["The slab was started in the crystal's magnetic order, and no other was tried at the face.", "The surface stress is rough: in our test on one face of a metal, it went from 0.8 to 1.9 N/m with the mesh and the thickness.", "The moments are sizes, for each element's outermost atoms, however deep those lie. Each is within a sphere whose radius is about 0.4 of its atom's shortest bond, so a change in that bond at the face changes the value by that alone.", "The cut leaves half of one plane on each side, and a face that ends in a whole plane can have very different values.", "The cut breaks 21.0 Al–Al (2.83 to 3.24 Å), 16.8 Cr–Al (2.63 to 2.77 Å), 10.5 Nd–Al (3.19 to 3.33 Å), 4.2 Cr–Cr (2.61 Å) and 4.2 Nd–Cr (3.47 Å) bonds per nm², for the two new faces together.", "The slab's two sides differ, so its energy and stress are their means, and any pair of numbers is in the order of the terminations.", "The slab is bare and stoichiometric. A learned potential (PET-OMat) chose its cut and starting positions, from which r²SCAN relaxed it, with its middle held. A reconstruction may have been missed, and no other thickness was tried.", "The remaining notes are on the crystal's structure and ground state.", "Nd is calculated as trivalent, with its 4f electrons held in the core, so their moment and levels are left out. Its PAW file is pslibrary's, regenerated with an added f projector that was set by agreement with VASP.", "r²SCAN puts the magnetic metals Cr, Fe and Co too low in energy beside many of their compounds, so one that has been made can seem unstable, most of all where that element is among its competing phases.", "r²SCAN can give a metal moments that are too large, or that the real one lacks, and can choose the wrong order."], "values": {"mean_surface_energy_J_per_m2": 1.58, "work_function_eV": [4.38, 3.87], "mean_tensile_surface_stress_averaged_over_directions_N_per_m": 0.3, "outer_atoms_move_out_from_slab_middle_A": [{"Al": -0.16}, {"Al": -0.11}], "moment_within_spheres_of_topmost_atoms_μB": [{"Cr": 3.27}, {"Cr": 3.5}], "their_moment_within_spheres_in_the_crystal_μB": [{"Cr": 2.97}, {"Cr": 2.97}]}, "structure": {"cell": {"a": 9.092, "c": 5.212}, "sites": [["Nd", "2a", 0, 0, 0], ["Cr", "8f", 0.25, 0.25, 0.25], ["Al", "8i", 0.3505, 0, 0], ["Al", "8j", 0.2724, 0.5, 0]], "relaxed_in": "r²SCAN", "starting_structure": "a calculated one from the Materials Project", "slab": {"atoms": 78, "thickness_A": 13.6, "surface_cell": {"a": 9.09, "b": 10.48, "gamma": 90.0}}}, "ground_state": {"method": "r²SCAN", "program": "our DFT code", "energy_above_hull_meV_per_atom": 4, "magnetic_order_without_4f_moments": "antiferromagnetic"}, "notes_on_the_results": {"notes": ["Another cut of this face gives 1.59 J/m², as the mean of its two sides."]}, "run_times": {"this_property": ["The learned potential PET-OMat, first guess at the structure, which DFT may not use (26 atoms): 8 s on 4 vCPUs (AMD EPYC).", "The learned potential PET-OMat, screening and relaxations of candidate slabs, 4 runs: from 46 s (at most 96 atoms, 1 face) to 3.5 min (at most 200 atoms, 6 faces) on 16 vCPUs (AMD EPYC), summing to 7.9 min.", "Our DFT code, r²SCAN relaxation in a fixed cell, 6 runs (spin-polarised, cell with vacuum): from 53 s (52 atoms, 21 k-points, 4 steps) to 4.7 min (78 atoms, 16 k-points, 6 steps) on 16 vCPUs (AMD EPYC), summing to 15 min.", "Our DFT code, r²SCAN single point, 9 runs (spin-polarised): from 68 s (26 atoms, 528 k-points) to 7.3 min (78 atoms, 36 k-points, cell with vacuum) on 16 vCPUs, summing to 25 min.", "Together these used 13 vCPU-hours.", "These runs were for 6 cuts of its faces together."]}}